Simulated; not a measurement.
{"formula": "La3Al2CrO9", "space_group": "P-3m1", "property": "magnetic ordering temperature, exchange couplings and magnons", "method": {"name": "r²SCAN+U (U = 1 eV on Cr) fit to collinear orders' energies, with a classical Monte Carlo", "program": "The DFT code and UppASD 6.0.2", "known_error": "On oxides and fluorides with a U it was mostly too low, and came within a quarter of the measured ordering temperature for 7 of 9 in our first test but only 1 of 11 in a second, where it gave 0.1 to 2 times the measured one, and it was far too high for a ferromagnetic iodide."}, "notes": ["These values belong to the calculated collinear order, which may well not be the real one, and another order would have others.", "The couplings are from the energies of collinear orders, with the relaxed crystal held. 6 runs were made, in cells of up to 30 atoms. The k-meshes have 36 points.", "They are fitted to E = −Σ J e·e over pairs of unit vectors, so a positive J favours parallel spins. There are 3 couplings, out to 8.5 Å, which take in those of longer bonds. They have as many terms as there are energies, so nothing tests the fit.", "The model leaves out anisotropy, which can hold a collinear order against a small gain.", "The Curie–Weiss temperature is much rougher than an ordering temperature, and can have the wrong sign where couplings compete.", "A coupling's neighbours are the number of such pairs that an atom of its first site has, on average.", "With the same couplings, quantum spins S would have mean-field and Curie–Weiss temperatures (S + 1)/S times as large as these classical ones.", "With a U the couplings and magnons may still be too strong. Classical spins order too low, which can hide that in the temperature.", "The remaining notes are on the crystal's structure and ground state.", "In our tests on oxides, the gap in r²SCAN with a U missed measured ones by 0.5 eV on average, and was about as often too wide as too narrow.", "r²SCAN+U can choose the wrong magnetic order, or give one to a crystal that really has none."], "caution": "Some of these results are doubtful; see the notes after them.", "structure": {"cell": {"a": 5.396, "c": 6.615}, "sites": [["La", "1a", 0, 0, 0], ["La", "2d", "1/3", "2/3", 0.3344], ["Al", "2d", "1/3", "2/3", 0.8379], ["Cr", "1b", 0, 0, 0.5], ["O", "3e", 0.5, 0, 0], ["O", "6i", 0.1699, 0.8301, 0.6714]], "relaxed_in": "r²SCAN+U (U = 1 eV on Cr)", "starting_structure": "a calculated one from the Alexandria database"}, "values": {"neel_temperature_K": null, "mean_field_temperature_K": null, "curie_weiss_temperature_K": -34, "model_keeps_the_order": false, "magnon_bandwidth_meV": null, "mean_spins_with_what_they_induce_μB": {"Cr": 3.0}, "chief_couplings": [{"pair": "Cr–Cr", "distance_Å": 5.4, "neighbours": 6, "spins": "67% opposed", "J_meV": -1.4}, {"pair": "Cr–Cr", "distance_Å": 6.61, "neighbours": 2, "spins": "opposed", "J_meV": -0.04}, {"pair": "Cr–Cr", "distance_Å": 8.54, "neighbours": 12, "spins": "33% opposed", "J_meV": -0.01}]}, "ground_state": {"method": "r²SCAN+U", "program": "dft", "energy_above_hull_meV_per_atom": 16, "magnetic_order": "antiferromagnetic"}, "notes_on_the_results": {"notes": ["All of one atom's couplings add up to: Cr +2.83 meV. In such a sum each counts as positive where it favours this order. In the model, parallel spins lie 5.8 meV per spin above this order, with the structure held.", "Cooled in UppASD, the model ends in a spiral or canted state, 0.69 meV per spin below this order. That gain is 32.8% of the cooled state's energy. In that state the Cr–Cr pairs at 5.40 Å that are parallel in this order have a mean cosine of −0.50, and the Cr–Cr pairs at 5.40 Å that are opposed in this order have a mean cosine of −0.50.", "In a classical Monte Carlo (UppASD) the cooled state orders at 5.1 K, against 16 K in mean field. Since that state isn't the collinear order that was calculated, neither of its temperatures is given as a value. In one direction its order has next to no stiffness, since its layers or chains are hardly coupled or since couplings cancel, and a lone layer or chain of such spins never quite orders. So the Monte Carlo's figure is only an estimate: the temperature at which the order spreads across the finite sample that was simulated, or across one of its layers. Whether and where the real crystal orders would depend on its anisotropy and on quantum fluctuations, which are left out."]}, "run_times": {"this_property": ["r²SCAN+U single point, 4 runs (30 atoms, 36 k-points, spin-polarised): 8 to 11 s each on 16 vCPUs (AMD EPYC), summing to 40 s.", "r²SCAN+U single point, 2 runs (30 atoms, 36 k-points, spin-polarised): 17 to 19 s each on 4 vCPUs (AMD EPYC).", "UppASD, classical Heisenberg Monte Carlo temperature scan with the model's ground state (2 spins and 20 couplings per cell, supercells of some thousands of spins): 38 s on 16 vCPUs (AMD EPYC).", "Together these used 23 vCPU-minutes."]}}